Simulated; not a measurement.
{"material": "amorphous GaLaO₃ on 4H-SiC", "family": "amorphous insulators on GaN and silicon carbide", "design": {"channel": "4H-SiC", "host": "La", "guest": "Ga", "share": 0.5, "nitrogen": 0}, "what": "one periodic stack of amorphous GaLaO₃ and 4H-SiC(0001), with two interfaces", "formula": "Ga19La19C120H24O69Si120", "method": "Quenched from the melt with the learned potential PET-MAD, and partly relaxed in r²SCAN with the channel's inner planes held. The barriers use this stack's line-up, HSE06 edges for the channel, and dielectric-dependent PBE0 edges for the vibrating glass. The channel is two mirrored halves, whose backs are capped with hydrogen and face each other across a gap.", "check_against_measurements": {"summary": "Barriers for holes were compared with 18 photoemission values from three groups, mostly of simple oxides on GaN. A change of insulator within one group's values was 0.63 eV off, against 1.03 eV for predicting no change, but among the metal oxides alone it was hardly better than predicting no change. Barriers for electrons failed the same check (1.6 eV off, no better than no change), and oxynitrides, the interface's own dipole and the other properties are unchecked.", "properties": {"barrier for holes": {"bar": "missed, with an error in a change of 0.63 eV, where 0.5 was allowed and predicting no change gives 1.03", "least_change_taken_as_resolved": "0.65 eV"}}, "failed": {"barrier for electrons": "an error in a change of 1.63 eV, against a bar of 0.50 and 1.60 for predicting no change"}}, "known_limit": "Against 12 measured cases on GaN and SiC, ten of this method's conduction edges were within about 0.8 eV, as often high as low. MgO's was about 3 eV too low, and that of an oxide of Al and Ti 1.5 eV too high. So a change in the barrier for electrons between insulators was no better than predicting none.", "caveats": ["By our own rule, a cell is partly crystallised if its cations' strongest Bragg peak is over half a perfect crystal's. Glassy ones have 0.15 to 0.4 of it, and some lie between.", "The hybrid's gaps of these glasses can miss those of real films by about 2 eV either way. Silica's is 9.9 eV against a measured 8.9 (Afanas'ev and Stesmans, 2000), and MgO's barriers on GaN are 2.3 eV for holes and 0.1 for electrons, against a measured 1.2 and 2.8 (Supardan and colleagues, 2019)."], "quench_ps": 13.8, "partly_crystallised": false, "strongest_bragg_peak_of_the_cations": 0.276, "barriers_ev": {"electrons": 0.075, "holes": 2.064}, "r2scan_gap_at_one_k_point_ev": 2.423, "largest_force_left_ev_angstrom": 0.052, "structure_from_learned_potential": {"lattice_angstrom": [[9.228, 5.328, 0.0], [-9.228, 5.328, 0.0], [0.0, 0.0, 45.031]], "sites_fractional": [["Si", 0.0015, 0.5003, 0.6097], ["Si", 0.1592, 0.8346, 0.6083], ["Si", 0.9991, 0.005, 0.6094], ["Si", 0.1752, 0.3374, 0.6064], ["Si", 0.3323, 0.6787, 0.6089], ["Si", 0.3345, 0.1701, 0.6087], ["Si", 0.5018, 0.5055, 0.6077], ["Si", 0.667, 0.841, 0.6099], ["Si", 0.5042, 0.0064, 0.6082], ["Si", 0.6674, 0.3377, 0.6088], ["Si", 0.8318, 0.6687, 0.6089], ["Si", 0.8338, 0.1704, 0.6077], ["C", 0.1638, 0.6693, 0.5947], ["C", 0.3333, 0.0018, 0.5958], ["C", 0.1684, 0.167, 0.594], ["C", 0.337, 0.5107, 0.5947], ["C", 0.5015, 0.8392, 0.5947], ["C", 0.5002, 0.3371, 0.5944], ["C", 0.667, 0.6727, 0.5953], ["C", 0.8327, 0.0033, 0.5946], ["C", 0.668, 0.1722, 0.5942], ["C", 0.8351, 0.5026, 0.5954], ["C", 0.996, 0.8366, 0.5947], ["C", 0.0036, 0.3353, 0.5949], ["Si", 0.1659, 0.6668, 0.5528], ["Si", 0.3333, 0.0003, 0.553], ["Si", 0.1668, 0.166, 0.5524], ["Si", 0.3343, 0.5025, 0.5526], ["Si", 0.5004, 0.8343, 0.5527], ["Si", 0.5, 0.3339, 0.5526], ["Si", 0.6668, 0.6681, 0.5529], ["Si", 0.833, 0.0001, 0.5528], ["Si", 0.6667, 0.1676, 0.5524], ["Si", 0.8338, 0.5004, 0.5531], ["Si", 0.999, 0.8338, 0.5528], ["Si", 0.0004, 0.3336, 0.5527], ["C", 0.1667, 0.5, 0.5388], ["C", 0.3333, 0.8333, 0.5388], ["C", 0.1667, 1.0, 0.5388], ["C", 0.3333, 0.3333, 0.5388], ["C", 0.5, 0.6667, 0.5388], ["C", 0.5, 0.1667, 0.5388], ["C", 0.6667, 0.5, 0.5388], ["C", 0.8333, 0.8333, 0.5388], ["C", 0.6667, 1.0, 0.5388], ["C", 0.8333, 0.3333, 0.5388], ["C", 0.0, 0.6667, 0.5388], ["C", 0.0, 0.1667, 0.5388], ["Si", 0.1667, 0.5, 0.4967], ["Si", 0.3333, 0.8333, 0.4967], ["Si", 0.1667, 1.0, 0.4967], ["Si", 0.3333, 0.3333, 0.4967], ["Si", 0.5, 0.6667, 0.4967], ["Si", 0.5, 0.1667, 0.4967], ["Si", 0.6667, 0.5, 0.4967], ["Si", 0.8333, 0.8333, 0.4967], ["Si", 0.6667, 1.0, 0.4967], ["Si", 0.8333, 0.3333, 0.4967], ["Si", 0.0, 0.6667, 0.4967], ["Si", 0.0, 0.1667, 0.4967], ["C", 0.1667, 0.6667, 0.4827], ["C", 0.3333, 0.0, 0.4827], ["C", 0.1667, 0.1667, 0.4827], ["C", 0.3333, 0.5, 0.4827], ["C", 0.5, 0.8333, 0.4827], ["C", 0.5, 0.3333, 0.4827], ["C", 0.6667, 0.6667, 0.4827], ["C", 0.8333, 0.0, 0.4827], ["C", 0.6667, 0.1667, 0.4827], ["C", 0.8333, 0.5, 0.4827], ["C", 0.0, 0.8333, 0.4827], ["C", 0.0, 0.3333, 0.4827], ["Si", 0.1667, 0.6667, 0.4408], ["Si", 0.3333, 0.0, 0.4408], ["Si", 0.1667, 0.1667, 0.4408], ["Si", 0.3333, 0.5, 0.4408], ["Si", 0.5, 0.8333, 0.4408], ["Si", 0.5, 0.3333, 0.4408], ["Si", 0.6667, 0.6667, 0.4408], ["Si", 0.8333, 0.0, 0.4408], ["Si", 0.6667, 0.1667, 0.4408], ["Si", 0.8333, 0.5, 0.4408], ["Si", 0.0, 0.8333, 0.4408], ["Si", 0.0, 0.3333, 0.4408], ["C", 1.0, 0.5, 0.427], ["C", 0.1667, 0.8333, 0.427], ["C", 0.0, 0.0, 0.427], ["C", 0.1667, 0.3333, 0.427], ["C", 0.3333, 0.6667, 0.427], ["C", 0.3333, 0.1667, 0.427], ["C", 0.5, 0.5, 0.427], ["C", 0.6667, 0.8333, 0.427], ["C", 0.5, 1.0, 0.427], ["C", 0.6667, 0.3333, 0.427], ["C", 0.8333, 0.6667, 0.427], ["C", 0.8333, 0.1667, 0.427], ["Si", 1.0, 0.5, 0.3849], ["Si", 0.1667, 0.8333, 0.3849], ["Si", 0.0, 0.0, 0.3849], ["Si", 0.1667, 0.3333, 0.3849], ["Si", 0.3333, 0.6667, 0.3849], ["Si", 0.3333, 0.1667, 0.3849], ["Si", 0.5, 0.5, 0.3849], ["Si", 0.6667, 0.8333, 0.3849], ["Si", 0.5, 1.0, 0.3849], ["Si", 0.6667, 0.3333, 0.3849], ["Si", 0.8333, 0.6667, 0.3849], ["Si", 0.8333, 0.1667, 0.3849], ["C", 0.1667, 0.6667, 0.3709], ["C", 0.3333, 0.0, 0.3709], ["C", 0.1667, 0.1667, 0.3709], ["C", 0.3333, 0.5, 0.3709], ["C", 0.5, 0.8333, 0.3709], ["C", 0.5, 0.3333, 0.3709], ["C", 0.6667, 0.6667, 0.3709], ["C", 0.8333, 0.0, 0.3709], ["C", 0.6667, 0.1667, 0.3709], ["C", 0.8333, 0.5, 0.3709], ["C", 0.0, 0.8333, 0.3709], ["C", 0.0, 0.3333, 0.3709], ["H", 0.1667, 0.6667, 0.3471], ["H", 0.3333, 0.0, 0.3471], ["H", 0.1667, 0.1667, 0.3471], ["H", 0.3333, 0.5, 0.3471], ["H", 0.5, 0.8333, 0.3471], ["H", 0.5, 0.3333, 0.3471], ["H", 0.6667, 0.6667, 0.3471], ["H", 0.8333, 0.0, 0.3471], ["H", 0.6667, 0.1667, 0.3471], ["H", 0.8333, 0.5, 0.3471], ["H", 0.0, 0.8333, 0.3471], ["H", 0.0, 0.3333, 0.3471], ["Si", 0.0017, 0.4977, 0.0011], ["Si", 0.166, 0.8274, 0.0006], ["Si", 0.9993, 0.9965, 0.0015], ["Si", 0.1654, 0.3317, 0.0015], ["Si", 0.3321, 0.6658, 0.9999], ["Si", 0.335, 0.1637, 0.0013], ["Si", 0.4967, 0.4963, 0.001], ["Si", 0.6678, 0.8323, 0.9997], ["Si", 0.5012, 0.9967, 0.9983], ["Si", 0.6672, 0.3321, 0.9995], ["Si", 0.8371, 0.6645, 0.9998], ["Si", 0.8327, 0.1614, 0.9999], ["C", 0.1666, 0.664, 0.015], ["C", 0.3347, 0.9964, 0.0131], ["C", 0.1677, 0.1649, 0.0144], ["C", 0.3321, 0.4988, 0.0142], ["C", 0.501, 0.8322, 0.0135], ["C", 0.5006, 0.3313, 0.0141], ["C", 0.6677, 0.6643, 0.0128], ["C", 0.8334, 0.997, 0.0145], ["C", 0.6662, 0.1644, 0.0129], ["C", 0.8336, 0.4976, 0.0139], ["C", 0.0008, 0.8311, 0.0143], ["C", 0.9981, 0.3294, 0.0141], ["Si", 0.1667, 0.6664, 0.0563], ["Si", 0.3339, 0.9992, 0.0557], ["Si", 0.1669, 0.1664, 0.0564], ["Si", 0.3331, 0.5001, 0.0562], ["Si", 0.5003, 0.8336, 0.0556], ["Si", 0.5003, 0.3331, 0.0561], ["Si", 0.6671, 0.6666, 0.0556], ["Si", 0.833, 0.9994, 0.0562], ["Si", 0.6664, 0.1661, 0.0555], ["Si", 0.8332, 0.4997, 0.0559], ["Si", 0.9999, 0.8327, 0.0562], ["Si", 0.9994, 0.3326, 0.0561], ["C", 0.1667, 0.5, 0.0698], ["C", 0.3333, 0.8333, 0.0698], ["C", 0.1667, 1.0, 0.0698], ["C", 0.3333, 0.3333, 0.0698], ["C", 0.5, 0.6667, 0.0698], ["C", 0.5, 0.1667, 0.0698], ["C", 0.6667, 0.5, 0.0698], ["C", 0.8333, 0.8333, 0.0698], ["C", 0.6667, 1.0, 0.0698], ["C", 0.8333, 0.3333, 0.0698], ["C", 0.0, 0.6667, 0.0698], ["C", 0.0, 0.1667, 0.0698], ["Si", 0.1667, 0.5, 0.1118], ["Si", 0.3333, 0.8333, 0.1118], ["Si", 0.1667, 1.0, 0.1118], ["Si", 0.3333, 0.3333, 0.1118], ["Si", 0.5, 0.6667, 0.1118], ["Si", 0.5, 0.1667, 0.1118], ["Si", 0.6667, 0.5, 0.1118], ["Si", 0.8333, 0.8333, 0.1118], ["Si", 0.6667, 1.0, 0.1118], ["Si", 0.8333, 0.3333, 0.1118], ["Si", 0.0, 0.6667, 0.1118], ["Si", 0.0, 0.1667, 0.1118], ["C", 0.1667, 0.6667, 0.1258], ["C", 0.3333, 0.0, 0.1258], ["C", 0.1667, 0.1667, 0.1258], ["C", 0.3333, 0.5, 0.1258], ["C", 0.5, 0.8333, 0.1258], ["C", 0.5, 0.3333, 0.1258], ["C", 0.6667, 0.6667, 0.1258], ["C", 0.8333, 0.0, 0.1258], ["C", 0.6667, 0.1667, 0.1258], ["C", 0.8333, 0.5, 0.1258], ["C", 0.0, 0.8333, 0.1258], ["C", 0.0, 0.3333, 0.1258], ["Si", 0.1667, 0.6667, 0.1678], ["Si", 0.3333, 0.0, 0.1678], ["Si", 0.1667, 0.1667, 0.1678], ["Si", 0.3333, 0.5, 0.1678], ["Si", 0.5, 0.8333, 0.1678], ["Si", 0.5, 0.3333, 0.1678], ["Si", 0.6667, 0.6667, 0.1678], ["Si", 0.8333, 0.0, 0.1678], ["Si", 0.6667, 0.1667, 0.1678], ["Si", 0.8333, 0.5, 0.1678], ["Si", 0.0, 0.8333, 0.1678], ["Si", 0.0, 0.3333, 0.1678], ["C", 1.0, 0.5, 0.1816], ["C", 0.1667, 0.8333, 0.1816], ["C", 0.0, 0.0, 0.1816], ["C", 0.1667, 0.3333, 0.1816], ["C", 0.3333, 0.6667, 0.1816], ["C", 0.3333, 0.1667, 0.1816], ["C", 0.5, 0.5, 0.1816], ["C", 0.6667, 0.8333, 0.1816], ["C", 0.5, 1.0, 0.1816], ["C", 0.6667, 0.3333, 0.1816], ["C", 0.8333, 0.6667, 0.1816], ["C", 0.8333, 0.1667, 0.1816], ["Si", 1.0, 0.5, 0.2237], ["Si", 0.1667, 0.8333, 0.2237], ["Si", 0.0, 0.0, 0.2237], ["Si", 0.1667, 0.3333, 0.2237], ["Si", 0.3333, 0.6667, 0.2237], ["Si", 0.3333, 0.1667, 0.2237], ["Si", 0.5, 0.5, 0.2237], ["Si", 0.6667, 0.8333, 0.2237], ["Si", 0.5, 1.0, 0.2237], ["Si", 0.6667, 0.3333, 0.2237], ["Si", 0.8333, 0.6667, 0.2237], ["Si", 0.8333, 0.1667, 0.2237], ["C", 0.1667, 0.6667, 0.2377], ["C", 0.3333, 0.0, 0.2377], ["C", 0.1667, 0.1667, 0.2377], ["C", 0.3333, 0.5, 0.2377], ["C", 0.5, 0.8333, 0.2377], ["C", 0.5, 0.3333, 0.2377], ["C", 0.6667, 0.6667, 0.2377], ["C", 0.8333, 0.0, 0.2377], ["C", 0.6667, 0.1667, 0.2377], ["C", 0.8333, 0.5, 0.2377], ["C", 0.0, 0.8333, 0.2377], ["C", 0.0, 0.3333, 0.2377], ["H", 0.1667, 0.6667, 0.2614], ["H", 0.3333, 0.0, 0.2614], ["H", 0.1667, 0.1667, 0.2614], ["H", 0.3333, 0.5, 0.2614], ["H", 0.5, 0.8333, 0.2614], ["H", 0.5, 0.3333, 0.2614], ["H", 0.6667, 0.6667, 0.2614], ["H", 0.8333, 0.0, 0.2614], ["H", 0.6667, 0.1667, 0.2614], ["H", 0.8333, 0.5, 0.2614], ["H", 0.0, 0.8333, 0.2614], ["H", 0.0, 0.3333, 0.2614], ["O", 0.1999, 0.9212, 0.7521], ["O", 0.16, 0.8132, 0.9644], ["O", 0.662, 0.335, 0.9629], ["O", 0.4781, 0.3258, 0.9059], ["Ga", 0.6798, 0.5062, 0.6704], ["Ga", 0.2817, 0.2823, 0.8905], ["O", 0.6743, 0.8415, 0.9631], ["Ga", 0.2101, 0.0934, 0.7392], ["La", 0.6589, 0.2156, 0.8729], ["O", 0.5388, 0.7062, 0.8114], ["O", 0.2794, 0.7111, 0.8538], ["Ga", 0.9913, 0.5216, 0.684], ["O", 0.1665, 0.6732, 0.6975], ["O", 0.2892, 0.4239, 0.6947], ["O", 0.3107, 0.2882, 0.8516], ["O", 0.8293, 0.1712, 0.6441], ["O", 0.8374, 0.8279, 0.8711], ["O", 0.4019, 0.5191, 0.7529], ["La", 0.894, 0.8477, 0.6852], ["O", 0.3473, 0.1796, 0.6459], ["La", 0.2055, 0.5354, 0.7372], ["O", 0.4854, 0.4864, 0.9644], ["O", 0.0108, 0.086, 0.834], ["La", 0.6322, 0.8365, 0.8556], ["O", 0.8509, 0.7759, 0.8083], ["O", 0.8568, 0.8596, 0.7451], ["O", 0.3332, 0.7079, 0.6453], ["O", 0.938, 0.5639, 0.8159], ["O", 0.4319, 0.0176, 0.8144], ["La", 0.2975, 0.9727, 0.9247], ["O", 0.7976, 0.008, 0.6979], ["Ga", 0.6633, 0.0006, 0.9402], ["O", 0.2058, 0.3376, 0.6417], ["O", 0.5011, 0.5899, 0.8696], ["Ga", 0.9995, 0.6444, 0.942], ["O", 0.0088, 0.4854, 0.6455], ["O", 0.6714, 0.5253, 0.7591], ["O", 0.9324, 0.5015, 0.911], ["O", 0.6709, 0.5926, 0.9185], ["O", 0.9581, 0.5215, 0.7559], ["Ga", 0.263, 0.8154, 0.6689], ["La", 0.9732, 0.7478, 0.7675], ["La", 0.6084, 0.7431, 0.7616], ["O", 0.5053, 0.5038, 0.6448], ["O", 0.1385, 0.8918, 0.8401], ["La", 0.7354, 0.3596, 0.7333], ["O", 0.2298, 0.408, 0.9059], ["O", 0.7157, 0.0819, 0.8353], ["O", 0.6621, 0.8544, 0.6467], ["O", 0.7185, 0.4605, 0.8624], ["O", 0.1573, 0.3211, 0.9646], ["O", 0.1381, 0.8282, 0.6442], ["Ga", 0.9917, 0.4593, 0.7923], ["O", 0.9432, 0.2669, 0.7948], ["O", 0.6766, 0.2876, 0.7903], ["La", 0.3261, 0.5147, 0.8257], ["O", 0.0901, 0.0933, 0.7106], ["La", 0.0165, 0.6079, 0.8653], ["Ga", 0.5977, 0.5015, 0.8826], ["O", 0.4379, 0.7657, 0.7285], ["La", 0.9119, 0.0943, 0.7504], ["Ga", 0.1685, 0.1682, 0.9502], ["O", 0.1675, 0.111, 0.9118], ["Ga", 0.3224, 0.8971, 0.846], ["La", 0.6894, 0.5022, 0.8117], ["Ga", 0.9252, 0.1995, 0.8335], ["La", 0.4757, 0.6709, 0.6823], ["O", 0.3304, 0.6657, 0.9641], ["O", 0.0076, 0.0025, 0.9646], ["Ga", 0.9607, 0.894, 0.839], ["O", 0.4185, 0.0089, 0.8792], ["O", 0.516, 0.3371, 0.6902], ["Ga", 0.6271, 0.1024, 0.8002], ["O", 0.8284, 0.1483, 0.9636], ["O", 0.5184, 0.0188, 0.6453], ["O", 0.5036, 0.9941, 0.961], ["O", 0.6203, 0.8588, 0.9091], ["O", 0.9458, 0.3343, 0.8618], ["O", 0.8192, 0.6607, 0.6451], ["O", 0.6603, 0.3374, 0.6454], ["La", 0.268, 0.1376, 0.8116], ["O", 0.6304, 0.1416, 0.6977], ["La", 0.4374, 0.9756, 0.7365], ["Ga", 0.4989, 0.1646, 0.6708], ["La", 0.0317, 0.2308, 0.677], ["Ga", 0.586, 0.4219, 0.9415], ["La", 0.8578, 0.8379, 0.9232], ["O", 0.1912, 0.5491, 0.7896], ["La", 0.4337, 0.6228, 0.926], ["O", 0.8374, 0.538, 0.6964], ["O", 0.0077, 0.4993, 0.9649], ["O", 0.3476, 0.9849, 0.6904], ["La", 0.9802, 0.3264, 0.924], ["O", 0.6532, 0.0061, 0.7685], ["O", 0.854, 0.6677, 0.9632], ["Ga", 0.3627, 0.3429, 0.6679], ["O", 0.1287, 0.1361, 0.7717], ["O", 0.9955, 0.0137, 0.6454], ["O", 0.436, 0.3786, 0.8006], ["O", 0.3282, 0.1603, 0.9642], ["Ga", 0.4662, 0.3952, 0.7591], ["O", 0.7327, 0.1494, 0.9113], ["O", 0.6646, 0.6515, 0.6946], ["Ga", 0.6873, 0.0389, 0.6695], ["O", 0.4106, 0.2107, 0.7466], ["O", 0.9721, 0.3671, 0.7093], ["O", 0.0579, 0.7865, 0.9111]]}, "structure_after_r2scan": {"lattice_angstrom": [[9.228, 5.328, 0.0], [-9.228, 5.328, 0.0], [0.0, 0.0, 45.031]], "sites_fractional": [["Si", 0.0006, 0.4982, 0.6097], ["Si", 0.1589, 0.8328, 0.6085], ["Si", 0.998, 0.0032, 0.6086], ["Si", 0.1736, 0.3355, 0.6061], ["Si", 0.3319, 0.6759, 0.6094], ["Si", 0.3334, 0.168, 0.6084], ["Si", 0.5004, 0.5035, 0.6077], ["Si", 0.6653, 0.8384, 0.6101], ["Si", 0.5027, 0.0044, 0.6082], ["Si", 0.6664, 0.3357, 0.6085], ["Si", 0.8313, 0.6665, 0.6085], ["Si", 0.832, 0.1683, 0.6076], ["C", 0.1637, 0.6677, 0.595], ["C", 0.3323, 0.0, 0.5957], ["C", 0.1674, 0.1656, 0.5937], ["C", 0.336, 0.5089, 0.5947], ["C", 0.5002, 0.8372, 0.5949], ["C", 0.4993, 0.3356, 0.5943], ["C", 0.6661, 0.6707, 0.5953], ["C", 0.8311, 0.0014, 0.5945], ["C", 0.6666, 0.1703, 0.5942], ["C", 0.8345, 0.5008, 0.5952], ["C", 0.996, 0.835, 0.5946], ["C", 0.0021, 0.3335, 0.5948], ["Si", 0.1659, 0.6664, 0.553], ["Si", 0.3331, 0.9999, 0.553], ["Si", 0.1667, 0.1657, 0.5523], ["Si", 0.3342, 0.5025, 0.5527], ["Si", 0.5002, 0.8339, 0.5529], ["Si", 0.4998, 0.3336, 0.5526], ["Si", 0.6665, 0.6679, 0.553], ["Si", 0.8326, 0.9997, 0.5528], ["Si", 0.6666, 0.1673, 0.5525], ["Si", 0.8338, 0.5, 0.5531], ["Si", 0.999, 0.8335, 0.5528], ["Si", 0.0002, 0.3332, 0.5527], ["C", 0.1667, 0.5, 0.5388], ["C", 0.3333, 0.8333, 0.5388], ["C", 0.1667, 1.0, 0.5388], ["C", 0.3333, 0.3333, 0.5388], ["C", 0.5, 0.6667, 0.5388], ["C", 0.5, 0.1667, 0.5388], ["C", 0.6667, 0.5, 0.5388], ["C", 0.8333, 0.8333, 0.5388], ["C", 0.6667, 1.0, 0.5388], ["C", 0.8333, 0.3333, 0.5388], ["C", 0.0, 0.6667, 0.5388], ["C", 0.0, 0.1667, 0.5388], ["Si", 0.1667, 0.5, 0.4967], ["Si", 0.3333, 0.8333, 0.4967], ["Si", 0.1667, 1.0, 0.4967], ["Si", 0.3333, 0.3333, 0.4967], ["Si", 0.5, 0.6667, 0.4967], ["Si", 0.5, 0.1667, 0.4967], ["Si", 0.6667, 0.5, 0.4967], ["Si", 0.8333, 0.8333, 0.4967], ["Si", 0.6667, 1.0, 0.4967], ["Si", 0.8333, 0.3333, 0.4967], ["Si", 0.0, 0.6667, 0.4967], ["Si", 0.0, 0.1667, 0.4967], ["C", 0.1667, 0.6667, 0.4827], ["C", 0.3333, 0.0, 0.4827], ["C", 0.1667, 0.1667, 0.4827], ["C", 0.3333, 0.5, 0.4827], ["C", 0.5, 0.8333, 0.4827], ["C", 0.5, 0.3333, 0.4827], ["C", 0.6667, 0.6667, 0.4827], ["C", 0.8333, 0.0, 0.4827], ["C", 0.6667, 0.1667, 0.4827], ["C", 0.8333, 0.5, 0.4827], ["C", 0.0, 0.8333, 0.4827], ["C", 0.0, 0.3333, 0.4827], ["Si", 0.1667, 0.6667, 0.4408], ["Si", 0.3333, 0.0, 0.4408], ["Si", 0.1667, 0.1667, 0.4408], ["Si", 0.3333, 0.5, 0.4408], ["Si", 0.5, 0.8333, 0.4408], ["Si", 0.5, 0.3333, 0.4408], ["Si", 0.6667, 0.6667, 0.4408], ["Si", 0.8333, 0.0, 0.4408], ["Si", 0.6667, 0.1667, 0.4408], ["Si", 0.8333, 0.5, 0.4408], ["Si", 0.0, 0.8333, 0.4408], ["Si", 0.0, 0.3333, 0.4408], ["C", 1.0, 0.5, 0.427], ["C", 0.1667, 0.8333, 0.427], ["C", 0.0, 0.0, 0.427], ["C", 0.1667, 0.3333, 0.427], ["C", 0.3333, 0.6667, 0.427], ["C", 0.3333, 0.1667, 0.427], ["C", 0.5, 0.5, 0.427], ["C", 0.6667, 0.8333, 0.427], ["C", 0.5, 1.0, 0.427], ["C", 0.6667, 0.3333, 0.427], ["C", 0.8333, 0.6667, 0.427], ["C", 0.8333, 0.1667, 0.427], ["Si", 1.0, 0.5, 0.3849], ["Si", 0.1667, 0.8333, 0.3849], ["Si", 0.0, 0.0, 0.3849], ["Si", 0.1667, 0.3333, 0.3849], ["Si", 0.3333, 0.6667, 0.3849], ["Si", 0.3333, 0.1667, 0.3849], ["Si", 0.5, 0.5, 0.3849], ["Si", 0.6667, 0.8333, 0.3849], ["Si", 0.5, 1.0, 0.3849], ["Si", 0.6667, 0.3333, 0.3849], ["Si", 0.8333, 0.6667, 0.3849], ["Si", 0.8333, 0.1667, 0.3849], ["C", 0.1667, 0.6667, 0.3709], ["C", 0.3333, 0.0, 0.3709], ["C", 0.1667, 0.1667, 0.3709], ["C", 0.3333, 0.5, 0.3709], ["C", 0.5, 0.8333, 0.3709], ["C", 0.5, 0.3333, 0.3709], ["C", 0.6667, 0.6667, 0.3709], ["C", 0.8333, 0.0, 0.3709], ["C", 0.6667, 0.1667, 0.3709], ["C", 0.8333, 0.5, 0.3709], ["C", 0.0, 0.8333, 0.3709], ["C", 0.0, 0.3333, 0.3709], ["H", 0.1667, 0.6667, 0.3471], ["H", 0.3333, 0.0, 0.3471], ["H", 0.1667, 0.1667, 0.3471], ["H", 0.3333, 0.5, 0.3471], ["H", 0.5, 0.8333, 0.3471], ["H", 0.5, 0.3333, 0.3471], ["H", 0.6667, 0.6667, 0.3471], ["H", 0.8333, 0.0, 0.3471], ["H", 0.6667, 0.1667, 0.3471], ["H", 0.8333, 0.5, 0.3471], ["H", 0.0, 0.8333, 0.3471], ["H", 0.0, 0.3333, 0.3471], ["Si", 0.0007, 0.4975, 0.0012], ["Si", 0.165, 0.8264, 0.0008], ["Si", 0.9993, 0.9963, 0.0015], ["Si", 0.165, 0.3324, 0.0015], ["Si", 0.3318, 0.6655, 0.9993], ["Si", 0.3348, 0.1642, 0.0013], ["Si", 0.4967, 0.4965, 0.0008], ["Si", 0.6674, 0.8323, 0.999], ["Si", 0.5011, 0.9972, 0.998], ["Si", 0.6673, 0.3323, 0.9995], ["Si", 0.8366, 0.6642, 0.9998], ["Si", 0.8322, 0.1614, 0.9995], ["C", 0.1666, 0.6633, 0.0149], ["C", 0.3343, 0.9965, 0.013], ["C", 0.1673, 0.1652, 0.0144], ["C", 0.3322, 0.4989, 0.0141], ["C", 0.5007, 0.8322, 0.0131], ["C", 0.5004, 0.3315, 0.0141], ["C", 0.6674, 0.6646, 0.0126], ["C", 0.8331, 0.9969, 0.0142], ["C", 0.6662, 0.1645, 0.0128], ["C", 0.8333, 0.4976, 0.0141], ["C", 0.0003, 0.831, 0.0144], ["C", 0.9976, 0.3293, 0.0141], ["Si", 0.1668, 0.6661, 0.0562], ["Si", 0.3339, 0.9991, 0.0556], ["Si", 0.1668, 0.1665, 0.0563], ["Si", 0.333, 0.5001, 0.056], ["Si", 0.5001, 0.8334, 0.0553], ["Si", 0.5002, 0.333, 0.056], ["Si", 0.667, 0.6666, 0.0554], ["Si", 0.8329, 0.9993, 0.0559], ["Si", 0.6664, 0.1661, 0.0553], ["Si", 0.8331, 0.4996, 0.0559], ["Si", 0.9997, 0.8326, 0.0561], ["Si", 0.9991, 0.3324, 0.056], ["C", 0.1667, 0.5, 0.0698], ["C", 0.3333, 0.8333, 0.0698], ["C", 0.1667, 1.0, 0.0698], ["C", 0.3333, 0.3333, 0.0698], ["C", 0.5, 0.6667, 0.0698], ["C", 0.5, 0.1667, 0.0698], ["C", 0.6667, 0.5, 0.0698], ["C", 0.8333, 0.8333, 0.0698], ["C", 0.6667, 1.0, 0.0698], ["C", 0.8333, 0.3333, 0.0698], ["C", 0.0, 0.6667, 0.0698], ["C", 0.0, 0.1667, 0.0698], ["Si", 0.1667, 0.5, 0.1118], ["Si", 0.3333, 0.8333, 0.1118], ["Si", 0.1667, 1.0, 0.1118], ["Si", 0.3333, 0.3333, 0.1118], ["Si", 0.5, 0.6667, 0.1118], ["Si", 0.5, 0.1667, 0.1118], ["Si", 0.6667, 0.5, 0.1118], ["Si", 0.8333, 0.8333, 0.1118], ["Si", 0.6667, 1.0, 0.1118], ["Si", 0.8333, 0.3333, 0.1118], ["Si", 0.0, 0.6667, 0.1118], ["Si", 0.0, 0.1667, 0.1118], ["C", 0.1667, 0.6667, 0.1258], ["C", 0.3333, 0.0, 0.1258], ["C", 0.1667, 0.1667, 0.1258], ["C", 0.3333, 0.5, 0.1258], ["C", 0.5, 0.8333, 0.1258], ["C", 0.5, 0.3333, 0.1258], ["C", 0.6667, 0.6667, 0.1258], ["C", 0.8333, 0.0, 0.1258], ["C", 0.6667, 0.1667, 0.1258], ["C", 0.8333, 0.5, 0.1258], ["C", 0.0, 0.8333, 0.1258], ["C", 0.0, 0.3333, 0.1258], ["Si", 0.1667, 0.6667, 0.1678], ["Si", 0.3333, 0.0, 0.1678], ["Si", 0.1667, 0.1667, 0.1678], ["Si", 0.3333, 0.5, 0.1678], ["Si", 0.5, 0.8333, 0.1678], ["Si", 0.5, 0.3333, 0.1678], ["Si", 0.6667, 0.6667, 0.1678], ["Si", 0.8333, 0.0, 0.1678], ["Si", 0.6667, 0.1667, 0.1678], ["Si", 0.8333, 0.5, 0.1678], ["Si", 0.0, 0.8333, 0.1678], ["Si", 0.0, 0.3333, 0.1678], ["C", 1.0, 0.5, 0.1816], ["C", 0.1667, 0.8333, 0.1816], ["C", 0.0, 0.0, 0.1816], ["C", 0.1667, 0.3333, 0.1816], ["C", 0.3333, 0.6667, 0.1816], ["C", 0.3333, 0.1667, 0.1816], ["C", 0.5, 0.5, 0.1816], ["C", 0.6667, 0.8333, 0.1816], ["C", 0.5, 1.0, 0.1816], ["C", 0.6667, 0.3333, 0.1816], ["C", 0.8333, 0.6667, 0.1816], ["C", 0.8333, 0.1667, 0.1816], ["Si", 1.0, 0.5, 0.2237], ["Si", 0.1667, 0.8333, 0.2237], ["Si", 0.0, 0.0, 0.2237], ["Si", 0.1667, 0.3333, 0.2237], ["Si", 0.3333, 0.6667, 0.2237], ["Si", 0.3333, 0.1667, 0.2237], ["Si", 0.5, 0.5, 0.2237], ["Si", 0.6667, 0.8333, 0.2237], ["Si", 0.5, 1.0, 0.2237], ["Si", 0.6667, 0.3333, 0.2237], ["Si", 0.8333, 0.6667, 0.2237], ["Si", 0.8333, 0.1667, 0.2237], ["C", 0.1667, 0.6667, 0.2377], ["C", 0.3333, 0.0, 0.2377], ["C", 0.1667, 0.1667, 0.2377], ["C", 0.3333, 0.5, 0.2377], ["C", 0.5, 0.8333, 0.2377], ["C", 0.5, 0.3333, 0.2377], ["C", 0.6667, 0.6667, 0.2377], ["C", 0.8333, 0.0, 0.2377], ["C", 0.6667, 0.1667, 0.2377], ["C", 0.8333, 0.5, 0.2377], ["C", 0.0, 0.8333, 0.2377], ["C", 0.0, 0.3333, 0.2377], ["H", 0.1667, 0.6667, 0.2614], ["H", 0.3333, 0.0, 0.2614], ["H", 0.1667, 0.1667, 0.2614], ["H", 0.3333, 0.5, 0.2614], ["H", 0.5, 0.8333, 0.2614], ["H", 0.5, 0.3333, 0.2614], ["H", 0.6667, 0.6667, 0.2614], ["H", 0.8333, 0.0, 0.2614], ["H", 0.6667, 0.1667, 0.2614], ["H", 0.8333, 0.5, 0.2614], ["H", 0.0, 0.8333, 0.2614], ["H", 0.0, 0.3333, 0.2614], ["O", 0.1909, 0.9435, 0.758], ["O", 0.1572, 0.8093, 0.9647], ["O", 0.6631, 0.3358, 0.963], ["O", 0.4758, 0.3216, 0.9065], ["Ga", 0.6781, 0.5003, 0.6695], ["Ga", 0.2811, 0.28, 0.8899], ["O", 0.6737, 0.842, 0.9624], ["Ga", 0.2075, 0.1078, 0.7379], ["La", 0.6261, 0.1934, 0.8726], ["O", 0.5146, 0.7197, 0.813], ["O", 0.2666, 0.7149, 0.8532], ["Ga", 0.9876, 0.512, 0.6841], ["O", 0.1611, 0.6651, 0.6975], ["O", 0.279, 0.4088, 0.6943], ["O", 0.3177, 0.2833, 0.8513], ["O", 0.826, 0.1678, 0.6441], ["O", 0.8579, 0.8623, 0.8729], ["O", 0.422, 0.5387, 0.7439], ["La", 0.894, 0.8443, 0.6832], ["O", 0.345, 0.175, 0.6456], ["La", 0.2001, 0.5268, 0.7372], ["O", 0.4855, 0.4867, 0.9642], ["O", 0.0124, 0.0898, 0.8265], ["La", 0.643, 0.8402, 0.8537], ["O", 0.8225, 0.7675, 0.8133], ["O", 0.8474, 0.8672, 0.7504], ["O", 0.3343, 0.7013, 0.6461], ["O", 0.9274, 0.5679, 0.8138], ["O", 0.4424, 0.0379, 0.8187], ["La", 0.2884, 0.971, 0.9261], ["O", 0.7947, 0.0025, 0.6971], ["Ga", 0.6627, 0.0053, 0.9391], ["O", 0.2036, 0.3345, 0.6413], ["O", 0.5149, 0.5917, 0.8678], ["Ga", 0.9985, 0.6442, 0.9419], ["O", 0.0071, 0.4802, 0.6456], ["O", 0.6727, 0.5296, 0.7601], ["O", 0.9506, 0.5079, 0.9101], ["O", 0.6729, 0.5903, 0.9181], ["O", 0.9611, 0.5332, 0.755], ["Ga", 0.2611, 0.8075, 0.6691], ["La", 0.9609, 0.7499, 0.7705], ["La", 0.5981, 0.754, 0.7648], ["O", 0.5034, 0.5007, 0.6449], ["O", 0.1341, 0.8958, 0.8353], ["La", 0.7321, 0.362, 0.734], ["O", 0.2377, 0.414, 0.9046], ["O", 0.7279, 0.0991, 0.8357], ["O", 0.6587, 0.8492, 0.647], ["O", 0.7122, 0.444, 0.8625], ["O", 0.1552, 0.3216, 0.9645], ["O", 0.1384, 0.8252, 0.6444], ["Ga", 0.9867, 0.4632, 0.7914], ["O", 0.9125, 0.2636, 0.7898], ["O", 0.6592, 0.2908, 0.7903], ["La", 0.305, 0.5148, 0.8309], ["O", 0.0818, 0.0763, 0.7083], ["La", 0.0132, 0.6036, 0.8625], ["Ga", 0.5973, 0.4937, 0.8828], ["O", 0.429, 0.7734, 0.729], ["La", 0.9029, 0.1014, 0.7475], ["Ga", 0.1688, 0.1702, 0.9504], ["O", 0.1595, 0.1143, 0.9119], ["Ga", 0.3119, 0.9014, 0.8451], ["La", 0.6693, 0.4956, 0.8126], ["Ga", 0.9339, 0.2102, 0.8282], ["La", 0.4746, 0.6625, 0.6851], ["O", 0.3294, 0.6637, 0.9635], ["O", 0.0097, 0.0024, 0.9646], ["Ga", 0.9625, 0.903, 0.8386], ["O", 0.3964, 0.0008, 0.8807], ["O", 0.5127, 0.3327, 0.6897], ["Ga", 0.6316, 0.1139, 0.8006], ["O", 0.8279, 0.1488, 0.963], ["O", 0.5159, 0.0164, 0.6453], ["O", 0.5036, 0.9968, 0.9607], ["O", 0.6123, 0.8627, 0.9081], ["O", 0.0193, 0.3782, 0.8501], ["O", 0.8196, 0.657, 0.6446], ["O", 0.6589, 0.3343, 0.645], ["La", 0.2633, 0.1492, 0.8065], ["O", 0.6272, 0.1386, 0.6979], ["La", 0.4263, 0.9784, 0.737], ["Ga", 0.4962, 0.1601, 0.6708], ["La", 0.0298, 0.225, 0.6759], ["Ga", 0.5861, 0.4216, 0.9417], ["La", 0.8599, 0.8405, 0.9237], ["O", 0.1839, 0.533, 0.7895], ["La", 0.4412, 0.6279, 0.9259], ["O", 0.8326, 0.5271, 0.6957], ["O", 0.0038, 0.4976, 0.9649], ["O", 0.3419, 0.9787, 0.6904], ["La", 0.986, 0.331, 0.925], ["O", 0.6416, 0.0127, 0.7683], ["O", 0.8525, 0.6656, 0.9632], ["Ga", 0.3594, 0.3373, 0.6671], ["O", 0.1401, 0.1885, 0.766], ["O", 0.9939, 0.0112, 0.6446], ["O", 0.4214, 0.397, 0.7978], ["O", 0.3278, 0.1623, 0.9642], ["Ga", 0.4655, 0.4071, 0.7569], ["O", 0.74, 0.1553, 0.9093], ["O", 0.6676, 0.6475, 0.6936], ["Ga", 0.683, 0.0337, 0.6693], ["O", 0.4091, 0.2187, 0.7465], ["O", 0.9692, 0.3582, 0.7101], ["O", 0.0529, 0.7889, 0.9118]]}, "definitions": "The barrier for holes is the channel's valence edge less the insulator's, and that for electrons is the insulator's conduction edge less the channel's. By our own rule, the glass's valence edge passes over one filled level for every 20 anions, which in oxides usually puts it 0.2 to 0.7 eV under the highest, and with nitrogen can put it further. Its conduction edge passes over up to as many empty levels that are spread over fewer than ten atoms.", "run_times": ["r²SCAN and HSE06 on the channel's crystal (8 atoms): 8 s on 16 vCPUs (Intel Xeon).", "melt, quench and vibrations of the glass with PET-MAD, 6 runs (105 atoms): 1,977 to 2,139 s each on 4 vCPUs (AMD EPYC).", "r²SCAN relaxation of the glass in the DFT code, 6 runs (105 atoms): 121 to 1,697 s each on 16 vCPUs (AMD EPYC).", "levels of the glass in the DFT code, once with HSE06 and twice with dielectric-dependent PBE0, 6 runs (105 atoms): 342 to 593 s each on 16 vCPUs (AMD EPYC, Intel Xeon).", "melt and quench of the insulator on the channel with PET-MAD, 10 runs (275 atoms): 693 to 1,661 s each on 16 vCPUs (AMD EPYC, Intel Xeon).", "r²SCAN relaxation of the stack in the DFT code, 10 runs (371 atoms): 341 to 852 s each on 16 vCPUs (AMD EPYC, Intel Xeon)."]}